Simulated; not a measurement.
{"formula": "CoPdPtAu", "space_group": "P4mm", "property": "altermagnetism and spin splitting", "method": {"name": "r²SCAN", "program": "dft", "known_error": "Its classing of a given order agreed with a second analysis for all 137 antiferromagnets in our tests, so it is as sure as the calculated order and structure."}, "notes": ["The values leave out spin–orbit coupling.", "The remaining notes are on the crystal's structure and ground state.", "r²SCAN puts the magnetic metals Cr, Fe and Co too low in energy beside many of their compounds, so one that has been made can seem unstable, most of all where that element is among its competing phases.", "r²SCAN can give a metal moments that are too large, or that the real one lacks, and can choose the wrong order."], "caution": "The crystal's structure or ground state is in some doubt; see the notes after the results.", "values": {"is_altermagnet": false, "largest_spin_moment_within_a_sphere_μB": 2.32}, "structure": {"cell": {"a": 2.789, "c": 7.648}, "sites": [["Co", "1a", 0, 0, 0], ["Pd", "1b", 0.5, 0.5, 0.2235], ["Pt", "1b", 0.5, 0.5, 0.781], ["Au", "1a", 0, 0, 0.4978]], "relaxed_in": "r²SCAN", "starting_structure": "a calculated one from the Alexandria database"}, "ground_state": {"method": "r²SCAN", "program": "dft", "energy_above_hull_meV_per_atom": 73, "magnetic_order": "antiferromagnetic", "kind_of_order_is_decided_in_this_method": false}, "notes_on_the_results": {"notes": ["In the calculated order, spins are parallel out to 6.24 Å, and opposed in all of the Co–Co pairs at 7.65 Å and in none at 7.89 Å. The real crystal's pattern can be another.", "It isn't an altermagnet, since a translation takes one spin's atoms to the other's, which makes the two spins' bands the same at every k-point. None of the orders that were searched is one.", "The remaining notes are on the crystal's structure and ground state.", "The magnetic order is undecided, since the lowest states are too close to rank with confidence.", "Against the structure on which the magnetic orders were first compared, the lowest one's relaxation strains the crystal by up to 1.8%."]}}